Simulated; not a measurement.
{"formula": "TbAgAs2", "space_group": "Pnma", "property": "plasma frequency and Fermi velocity", "method": {"name": "r²SCAN", "program": "Our DFT code and BoltzTraP2 26.3.1", "known_error": "In our tests on 28 metals, its plasma frequencies missed the measured ones by 13% in the median and were mostly too high, most of all in the magnets Fe and FeSn, at 1.7 and 2.6 times the measured."}, "notes": ["BoltzTraP2 interpolated the bands from 840 irreducible k-points. The sums over the Fermi surface are at 300 K, without spin–orbit coupling. The plasma frequency is Drude's, unscreened. All electrons are taken to have one mean free path λ, which isn't calculated. Correlations that make electrons heavier are left out.", "The remaining notes are on the crystal's structure and ground state.", "Tb is calculated as trivalent, with its 4f electrons held in the core, so their moment and levels are left out. Its PAW file is pslibrary's, regenerated with an added f projector that was set by agreement with VASP."], "values": {"plasma_frequency_eV": 2.52, "rms_fermi_velocity_1e5_m_per_s": 6.59, "resistivity_times_mean_free_path_1e-16_ohm_m2": 55.1, "lowest_plasma_frequency_eV": 0.74, "highest_plasma_frequency_eV": 3.6, "resistivity_times_mean_free_path_along_best_axis_1e-16_ohm_m2": 29.2, "resistivity_times_mean_free_path_along_worst_axis_1e-16_ohm_m2": 543}, "structure": {"cell": {"a": 21.023, "b": 3.956, "c": 3.975}, "sites": [["Tb", "4c", 0.1134, 0.25, 0.2326], ["Ag", "4c", 0.2499, 0.25, 0.7311], ["As", "4c", 0.0014, 0.25, 0.7077], ["As", "4c", 0.3425, 0.25, 0.232]], "relaxed_in": "r²SCAN", "starting_structure": "a calculated one from the Materials Project"}, "ground_state": {"method": "r²SCAN", "program": "our DFT code", "energy_above_hull_meV_per_atom": 29, "magnetic_order_without_4f_moments": "none"}, "notes_on_the_results": {"notes": ["The plasma frequency is 3.60 eV along b, 2.36 along c and 0.74 along a, with a root mean square of 2.52. On their own k-mesh, these sums have 0.12 states per eV and atom at the Fermi level.", "The resistivity times λ is 29.2 × 10⁻¹⁶ Ω m² along b, 54.6 along c and 543 along a, with a harmonic mean of 55.1."]}, "run_times": {"this_property": ["Our DFT code, r²SCAN single point with band energies, 7 runs (16 atoms, 144 k-points): from 18 s (bands at 60 k-points) to 56 s (bands at 840 k-points) on 16 vCPUs (AMD EPYC), summing to 3.6 min.", "BoltzTraP2, band interpolation and Boltzmann transport, 4 runs (16 atoms, 8 bands): from 6 s (60 irreducible k-points) to 11 s (840 irreducible k-points) on 4 vCPUs (AMD EPYC), summing to 30 s.", "Together these used 60 vCPU-minutes."]}}